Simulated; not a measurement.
{"formula": "TlIn2PuI6", "space_group": "R3", "property": "refractive index and optical absorption", "method": {"name": "r²SCAN+rVV10 by independent particles, moved to HSE06's gap, without excitons, local fields, phonons or spin–orbit coupling", "program": "dft", "known_error": "We have no test on magnets, and in our tests on 54 other crystals with direct gaps over 1.2 eV, it missed the refractive index measured below the gap by 3% on average."}, "notes": ["Spin–orbit coupling, which is left out, splits a partly filled f shell, and may change the gap and this spectrum markedly.", "The onsets share the error of HSE06's gap. We have no test on such magnets, and in our tests on four magnetic dioxides of actinides HSE06 missed the measured gap by 0.3 eV on average.", "The remaining notes are on the crystal's structure and ground state.", "A partly filled 5f shell has several states in r²SCAN, and a calculation can end in one that is up to 0.1 eV per atom above the lowest, with another gap and another ranking of the magnetic orders.", "r²SCAN puts the filled 5f levels of plutonium too high and the empty ones too low, so the real gap may be much wider than r²SCAN's, as it was by 1.5 to 2 eV in our tests of three dioxides.", "r²SCAN+rVV10 can choose the wrong magnetic order, or give one to a crystal that really has none."], "caution": "Some of these results are doubtful; see the notes after them.", "structure": {"cell": {"a": 8.614, "c": 21.088}, "sites": [["Tl", "3a", 0, 0, 0], ["In", "3a", 0, 0, 0.2023], ["In", "3a", 0, 0, 0.7225], ["Pu", "3a", 0, 0, 0.5152], ["I", "9b", -0.0079, 0.7139, 0.6074], ["I", "9b", 0.0603, 0.344, 0.1024]], "relaxed_in": "r²SCAN+rVV10", "starting_structure": "a calculated one from the Alexandria database"}, "values": {"refractive_index_at_long_wavelengths": 2.16, "electronic_permittivity": 4.67, "refractive_index_at_589_nm": 2.35, "refractive_index_at_589_nm_by_polarisation": {"across c": 2.39, "along c": 2.26}, "birefringence_at_long_wavelengths": 0.064, "birefringence_at_589_nm": 0.154, "abbe_number": null, "onset_of_direct_absorption_at_1_per_μm_eV": 2.16, "onset_above_band_gap_eV": 0.17, "onset_of_direct_absorption_at_10_per_μm_eV": 4.01, "direct_absorption_at_589_nm_per_μm": 0.39, "efficiency_of_an_ideal_solar_cell_0.5_μm_thick_by_direct_absorption_percent": 15.6}, "ground_state": {"method": "r²SCAN+rVV10", "program": "dft", "energy_above_hull_meV_per_atom": 55, "magnetic_order": "ferromagnetic", "kind_of_order_is_decided_in_this_method": false}, "notes_on_the_results": {"notes": ["Every transition is moved up by 1.17 eV, which makes the least direct gap 2.04 eV, as in HSE06. The band gap in HSE06 is 1.99 eV, and without phonons nothing is absorbed between the two.", "The transition across r²SCAN+rVV10's least direct gap, at Γ, is forbidden or nearly so: its Kane energy 2|p|²/m is under 0.01 eV. The first transition at that point whose mean Kane energy is 1 eV or more lies 1.94 eV higher.", "Some polarisation reaches 1 per μm at 2.13 eV, and at 2.22 eV all of them do, a spread of 0.08 eV. By axis, it is first reached at 2.15 eV across c and 2.21 eV along c.", "Up to 9 eV, the mean ε₂, smoothed by 0.1 eV, has peaks of 0.49 at 2.3 eV and 8.7 at 6.1 eV.", "Light of 589 nm lies above the direct gap, so the index there is the real part of a complex one, which we haven't tested and which can change fast with the wavelength. The mean index rises by 0.0413 from 656 to 486 nm, for an Abbe number of 32.6, which doesn't count, since the crystal absorbs at or near those wavelengths.", "Sunlight (AM1.5G) offers 14.7 mA/cm² above the band gap of 1.99 eV, of which a film 500 nm thick on a mirror, with no reflection at its front, absorbs 10.1. With only the radiative loss of a perfect absorber with that gap, a film's efficiency would be 15.6%. That is as uncertain as the absorption near the edge.", "The shift exceeds the gap that it corrects, so the strength of the absorption near the edge is uncertain. Where that absorption is strong, the index is uncertain too, even at long wavelengths. In a magnet one shift for all transitions is crude, and those within an ion's own shell, which colour many such crystals, are missing. Its magnetic order, with its orbitals, has less symmetry than the given structure, and so adds to any difference between polarisations. Domains, or warmth, would average that part out. With Tl and Pu, spin–orbit coupling could lower the edge by anything from almost nothing to about 1.2 eV, and no value from this spectrum is corrected for that. If p, d or f levels of Tl, Pu and I form a band edge, spin–orbit coupling mixes them, which can brighten a weak or forbidden transition, though not one that parity forbids, and can shrink the spread between polarisations. r²SCAN+rVV10 misplaces the f levels of Pu, so the transitions from or to them are unreliable.", "The order of its spins splits polarisations that the given structure makes alike, so the spread of the onsets is unsure, and the birefringence may owe something to that order.", "The remaining notes are on the crystal's structure and ground state.", "The ground state's moments on plutonium are the spins alone, without the orbital moments that spin–orbit coupling brings. The real moments on plutonium, and their order, may be quite different, or they may vanish.", "The magnetic order is undecided, since the lowest states are too close to rank with confidence.", "The gap depends on the order: in r²SCAN+rVV10 and on the same k-points, another state, with opposed spins and no net moment, has a gap that is 0.08 eV wider.", "A distortion to a lower symmetry strains the crystal by up to 0.3% and shifts atoms by up to 0.03 Å, which is averaged out in the structure that is given."]}, "run_times": {"this_property": ["HSE06 single point with band energies, 2 runs (10 atoms, 3×3×3 k-mesh, bands at 9 k-points, spin-polarised): 13 to 20 min each on 32 vCPUs (Intel Xeon).", "PBEsol+U single point, 2 runs (10 atoms, 8 k-points, spin-polarised): 38 s to 4.8 min each on 4 vCPUs (Intel Xeon).", "PBEsol+U search for the lowest filling of the orbitals (10 atoms, 8 k-points, spin-polarised, light settings): 7.6 min on 4 vCPUs (Intel Xeon).", "r²SCAN+rVV10 single point with independent-particle optics, with its SCF unconverged (10 atoms, 108 k-points, 87 empty bands, spin-polarised): 8.3 min on 16 vCPUs (AMD EPYC).", "r²SCAN+rVV10 single point with independent-particle optics (10 atoms, 108 k-points, 87 empty bands, k·p interpolation between the k-points, spin-polarised): 34 min on 32 vCPUs (Intel Xeon).", "r²SCAN+rVV10 single point with independent-particle optics (10 atoms, 108 k-points, 1 k-point for the optics, 31 empty bands, spin-polarised): 18 min on 16 vCPUs (Intel Xeon).", "Together these used 44 vCPU-hours."]}}